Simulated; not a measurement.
{"formula": "NiMnO2F2", "space_group": "P2/c", "property": "surface energy and band edges", "of": {"face": "(0 1 0)", "termination": "2 F, with Ni at 0.24 Å beneath it as cut"}, "method": {"name": "r²SCAN+U (U = 2.4 eV on Ni and 1.7 eV on Mn) on a slab, with HSE06 for the band edges that are marked so", "program": "dft", "known_error": "Magnets with a gap are untested, and on ten faces of other crystals ionisation energies were on average 0.8 eV too low in r²SCAN and 0.4 eV off in HSE06, and up to 1.7 and 1.1 too low. No slab in those tests had a U."}, "notes": ["The slab was started in the crystal's magnetic order, and no other was tried at the face.", "The moments are sizes, for each element's outermost atoms, however deep those lie. Each is within a sphere whose radius is about 0.4 of its atom's shortest bond, so a change in that bond at the face changes the value by that alone.", "The cut breaks 18.1 Ni–F (2.07 Å) bonds per nm², for the two new faces together.", "With a U, the d or f electrons at a face may have several states, and no other was sought.", "The slab is bare and stoichiometric. A learned potential (PET-OMat) chose its cut and starting positions, from which r²SCAN+U relaxed it, with its middle held. A reconstruction may have been missed.", "The remaining notes are on the crystal's structure and ground state.", "In our tests on oxides, the gap in r²SCAN with a U missed measured ones by 0.5 eV on average, and was about as often too wide as too narrow.", "r²SCAN+U can choose the wrong magnetic order, or give one to a crystal that really has none."], "structure": {"cell": {"a": 4.48, "b": 5.483, "c": 4.939, "beta": 89.86}, "sites": [["Ni", "2e", 0, 0.1668, 0.25], ["Mn", "2f", 0.5, 0.6163, 0.25], ["O", "4g", 0.2779, 0.3928, 0.4291], ["F", "4g", 0.2432, 0.1228, 0.9018]], "relaxed_in": "r²SCAN+U (U = 2.4 eV on Ni and 1.7 eV on Mn)", "starting_structure": "a calculated one, made by putting other elements into a structure from the Materials Project or the Crystallography Open Database and relaxing it with the learned potential PET-OMat", "slab": {"atoms": 48, "thickness_A": 21.9, "surface_cell": {"a": 4.48, "b": 4.94, "gamma": 89.9}}}, "values": {"surface_energy_J_per_m2": 0.79, "ionisation_energy_eV": 6.83, "electron_affinity_eV": 4.57, "ionisation_energy_hse06_eV": 7.61, "electron_affinity_hse06_eV": 4.19, "gap_at_face_eV": 2.26, "tensile_surface_stress_averaged_over_directions_N_per_m": 0.8, "outer_atoms_move_out_from_slab_middle_A": {"F": -0.03}, "moment_within_spheres_of_topmost_atoms_μB": {"Ni": 1.65, "Mn": 2.55}, "their_moment_within_spheres_in_the_crystal_μB": {"Ni": 1.72, "Mn": 2.51}}, "ground_state": {"method": "r²SCAN+U", "program": "dft", "energy_above_hull_meV_per_atom": 42, "magnetic_order": "antiferromagnetic"}, "run_times": {"this_property": ["The learned potential PET-OMat, first guess at the structure, which DFT may not use (24 atoms): 10 s on 4 vCPUs (AMD EPYC).", "The learned potential PET-OMat, screening and relaxations of candidate slabs, 4 runs: from 93 s (at most 96 atoms, 1 face) to 4.3 min (at most 200 atoms, 4 faces) on 16 vCPUs, summing to 11 min.", "r²SCAN+U relaxation in a fixed cell, 6 runs (spin-polarised, cell with vacuum): from 22 s (24 atoms, 16 k-points, 4 steps) to 5.8 min (120 atoms, 8 k-points, 4 steps) on 16 vCPUs, summing to 15 min.", "r²SCAN+U single point, 11 runs (spin-polarised): from 6 s (24 atoms, 60 k-points) to 4.4 min (120 atoms, 10 k-points, cell with vacuum) on 16 vCPUs, summing to 14 min.", "r²SCAN+U single point (24 atoms, 9 k-points, spin-polarised, cell with vacuum): 30 s on 4 vCPUs (Intel Xeon).", "r²SCAN+U single point with band energies, 3 runs (spin-polarised, cell with vacuum): from 72 s (48 atoms, 25 k-points, bands at 46 k-points) to 12 min (120 atoms, 10 k-points, bands at 18 k-points) on 16 vCPUs, summing to 21 min.", "r²SCAN+U single point with band energies (24 atoms, 30 k-points, bands at 1 k-point, spin-polarised): 16 s on 4 vCPUs (Intel Xeon).", "HSE06 single point with band energies (24 atoms, 30 k-points, bands at 6 k-points, spin-polarised): 38 s on 16 vCPUs (AMD EPYC).", "HSE06 single point, 3 runs (spin-polarised, cell with vacuum): from 66 s (24 atoms, 9 k-points) to 11 min (72 atoms, 6 k-points) on 16 vCPUs (Intel Xeon), summing to 17 min.", "Together these used 21 vCPU-hours.", "These runs were for 3 cuts of its faces together."]}}